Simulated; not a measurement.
{"formula": "KRuCl4", "space_group": "P-1", "property": "electric field gradients and quadrupole couplings", "method": {"name": "r²SCAN+rVV10", "program": "dft", "known_error": "In our tests on 74 crystals, none a known magnet or with a U, 83 quadrupole couplings lay typically 10% from the measured ones, but small ones can be far off, and in four salts with nearly degenerate d orbitals Fe's Mössbauer splittings were mostly 1.6 to 3 times too large."}, "notes": ["The gradients are for atoms at rest. Vzz is the tensor's principal value of largest size. A coupling is the size of eQVzz/h, for the isotope's tabulated quadrupole moment Q (Stone, IAEA, INDC(NDS)-0833, 2021). A site's number counts its element's sites in the structure's order.", "The gradients are those of the magnetic state, whose order, uneven filling of the orbitals or slight distortion can give a site a gradient or an asymmetry that the structure's symmetry forbids. Where it makes a site's atoms differ, the largest is given. An NQR line leaves out the hyperfine field of that order, which would split it.", "The remaining notes are on the crystal's structure and ground state.", "Without a U, the gap in r²SCAN+rVV10 of a compound with moments on an open d shell can be several times too narrow.", "r²SCAN+rVV10 can choose the wrong magnetic order, or give one to a crystal that really has none."], "caution": "Some of these results are doubtful; see the notes after them.", "structure": {"cell": {"a": 6.073, "b": 6.848, "c": 7.935, "alpha": 101.02, "beta": 102.82, "gamma": 108.79}, "sites": [["K", "2i", 0.234, 0.1352, 0.3628], ["Ru", "2i", 0.3181, 0.5983, 0.1076], ["Cl", "2i", 0.0145, 0.7422, 0.017], ["Cl", "2i", 0.2354, 0.6061, 0.3831], ["Cl", "2i", 0.3725, 0.0603, 0.7605], ["Cl", "2i", 0.399, 0.5679, 0.8274]], "relaxed_in": "r²SCAN+rVV10", "starting_structure": "a calculated one from the Alexandria database"}, "values": {"sites": {"K": {"Vzz_1e21_V_per_m2": 1.12, "asymmetry": 0.95, "isotope": "39K", "quadrupole_coupling_size_MHz": 1.63, "highest_NQR_line_MHz": 0.93}, "Ru": {"Vzz_1e21_V_per_m2": -17.9, "asymmetry": 0.07, "isotope": "101Ru", "quadrupole_coupling_size_MHz": 200, "highest_NQR_line_MHz": 59.8}, "Cl1": {"Vzz_1e21_V_per_m2": -14.1, "asymmetry": 0.45, "Vzz_axis": "at 90° to its shortest bond (to Ru)", "isotope": "35Cl", "quadrupole_coupling_size_MHz": 27.9, "highest_NQR_line_MHz": 14.4}, "Cl2": {"Vzz_1e21_V_per_m2": 16.4, "asymmetry": 0.23, "Vzz_axis": "towards a neighbouring Ru", "isotope": "35Cl", "quadrupole_coupling_size_MHz": 32.5, "highest_NQR_line_MHz": 16.4}, "Cl3": {"Vzz_1e21_V_per_m2": 16.5, "asymmetry": 0.23, "Vzz_axis": "towards a neighbouring Ru", "isotope": "35Cl", "quadrupole_coupling_size_MHz": 32.6, "highest_NQR_line_MHz": 16.4}, "Cl4": {"Vzz_1e21_V_per_m2": -13.8, "asymmetry": 0.54, "Vzz_axis": "at 89° to its shortest bond (to Ru)", "isotope": "35Cl", "quadrupole_coupling_size_MHz": 27.4, "highest_NQR_line_MHz": 14.3}}}, "ground_state": {"method": "r²SCAN+rVV10", "program": "dft", "energy_above_hull_meV_per_atom": 19, "magnetic_order": "antiferromagnetic"}, "notes_on_the_results": {"notes": ["By Löwdin's projections, Cl1's p orbital along the axis of Vzz holds 1.94 electrons, and the two across it 1.71 each on average; Cl2's p orbital along the axis of Vzz holds 1.63 electrons, and the two across it 1.93 each on average; Cl3's p orbital along the axis of Vzz holds 1.64 electrons, and the two across it 1.93 each on average. These counts move charge from anions to cations, so they compare only between sites with like neighbours, and to about 0.03 electron. In our tests such counts followed large changes of a gradient, but not always those of about 10%.", "Where the asymmetry is near 1, Vzz's sign and axis say little.", "The remaining notes are on the crystal's structure and ground state.", "The crystal's relaxation began in space group C2/c with 12 atoms in the primitive cell, and didn't keep that symmetry.", "The ground state leaves out spin–orbit coupling, which is strong on Ru, and can change or remove the moments, and with them the order and any gap."]}, "run_times": {"this_property": ["r²SCAN+rVV10 single point with electric field gradients (24 atoms, 72 k-points, spin-polarised): 6.1 min on 4 vCPUs (Intel Xeon).", "r²SCAN+rVV10 single point (24 atoms, 72 k-points, spin-polarised): 6.5 min on 4 vCPUs (Intel Xeon).", "Together these used 51 vCPU-minutes."]}}